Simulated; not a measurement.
{"formula": "K2LiGaF6", "space_group": "Fm-3m", "property": "point defect", "of": {"defect": "Ga on Li's site"}, "method": {"name": "HSE06 supercell at one k-point, with the atoms held where r²SCAN left them after a search in PBEsol, and corrected for its size", "program": "VASP 6.6.1, with our DFT code for the band gap and the permittivities, and pydefect 0.10.1 for the correction"}, "notes": ["Charges from +2 to 0 were calculated, in a supercell of 60 atoms whose images lie 9.7 Å apart. There, at one mean-value k-point, away from Γ, VASP relaxed ten defect structures with PBEsol, and then, with r²SCAN, the best at each charge that the defect held. A relaxation stops, often at its first step in the second functional, once it is predicted to gain under 4 meV more in the first or 8 meV in the second, and that gain is counted. One that runs out of steps may have up to 50 meV left. The size correction (after Kumagai and Oba) uses a static permittivity of 7.3.", "Only the nearest neighbours are listed, so longer bonds may be left out.", "The remaining notes are on the crystal's structure and ground state.", "The gap of a halide in r²SCAN is typically 25 to 35% too narrow, by our tests."], "caution": "Some of these results are doubtful; see the notes after them.", "structure": {"cell": {"a": 7.926}, "sites": [["K", "8c", 0.25, 0.25, 0.25], ["Li", "4a", 0, 0, 0], ["Ga", "4b", 0.5, 0.5, 0.5], ["F", "24e", 0.2604, 0, 0]], "relaxed_in": "r²SCAN", "starting_structure": "a calculated one from the Materials Project"}, "values": {"host_band_gap_eV": 9.03, "stable_charges": [2, 0], "further_charges_may_be_stable": true, "transition_levels": [{"charges": "+2/0", "above_valence_band_eV": 6.04, "below_conduction_band_eV": 2.99}]}, "ground_state": {"method": "r²SCAN", "program": "our DFT code", "energy_above_hull_meV_per_atom": 0, "magnetic_order": "none"}, "notes_on_the_results": {"notes": ["VASP then ran HSE06 on three of the defect's structures and on the perfect cell, with the atoms held. Those are the states that were stable in r²SCAN or might become so, and the hybrid hasn't tested any other charge. The valence-band top is the perfect cell's highest level, moved by r²SCAN's step from its k-point to the true top, and the gap of 9.0 eV is HSE06's by our DFT code.", "As the Fermi level rises through the gap, the defect's charge goes from +2 to 0. (+2/0) lies 6.04 eV above the valence-band top and 2.99 eV below the conduction-band bottom. It takes more than one electron at once (negative U), and there the charge +1 lies 0.39 eV higher. No negative state was found to be stable in the gap.", "Counting from the valence-band top, the study from r²SCAN's energies, in the same gap, has (+2/0) at 6.03 eV.", "At a charge of +2, it has 6 F at 1.90 Å, where Li had 6 F at 2.06 Å. At a charge of 0, it has 6 F at 2.25 Å, where Li had 6 F at 2.06 Å.", "No run was made at a negative charge, since the search stops where PBEsol shows no level of the defect's own for more electrons, so such a state isn't ruled out.", "HSE06 often makes so wide a gap too narrow, by a few tenths of an eV or, in the widest, by over 2 eV, so levels may lie further from one edge or both than is given, and one just inside the true gap may be missed."], "on_the_method": {"known_error": "This sort of defect wasn't checked systematically, but donors' levels deeper than 0.1 eV were 0.3 eV from measured ones on average, and anion vacancies' 0.5 eV."}}, "run_times": {"this_property": ["Our DFT code, r²SCAN single point (10 atoms, 4×4×4 k-mesh): 4 s on 4 vCPUs (Intel Xeon 6975P-C).", "Our DFT code, HSE06 single point (10 atoms, 4×4×4 k-mesh): 14 s on 16 vCPUs (Intel Xeon).", "Our DFT code, r²SCAN single point with band energies (10 atoms, 5×5×5 k-mesh, bands at 4 k-points): 8 s on 4 vCPUs (Intel Xeon).", "Our DFT code, r²SCAN DFPT Γ-point phonons, permittivity and Born charges with their ground state (10 atoms, 4×4×4 k-mesh, further k-points of its own for the field's response): 56 s on 4 vCPUs (Intel Xeon).", "pydefect, finite-size charge corrections, 10 runs: 2 to 3 s each on 4 vCPUs, summing to 27 s.", "Its runs, timed or not, include those on the perfect crystal, and the semilocal search for the defect's structures."]}}